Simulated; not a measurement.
{"step": "cyclo[C(CHCH3)CCHCHCH]* + O* → cyclo[C(CHCH2)CCHCHCH]* + OH*", "face": "Ru(10-15)", "about": "Part of a network of reactions for the thermal atomic layer deposition of Ru on itself. The slab was cut from the crystal at rev-vdW-DF2's lattice (a = 2.711, c = 4.276 Å), and is 7.2 Å thick, with its lowest 50% of atoms held. It has narrow (0001) terraces, between steps of both close-packed sorts. In rev-vdW-DF2's tests of this slab with Cl, CO and an adatom, a finer k-mesh than the energies' moved an energy of adsorption by up to 0.01 eV (0.6%), a wider cell (where the site was the same) by 0.01 eV (0.6%), and more held layers by 0.13 eV (7.0%), where the percentages are of those energies' mean size.", "method": "Plane-wave PAW DFT in our DFT code. rev-vdW-DF2 made the structures and vibrations, from starts that learned potentials proposed, and r²SCAN+rVV10, optB88-vdW and RPBE are single points on those structures. optB88-vdW is close kin to rev-vdW-DF2, so their agreement shows little, and RPBE has no dispersion, so it binds large fragments too weakly. A star marks what is adsorbed. Each fragment is alone in its cell on a clean face, where a film that grows is crowded and rough. Energies are electronic, with no zero-point energy unless they say so. The slab is Ru80, with its lowest 40 atoms held, in a cell of 1.35 nm² by 22.5 Å, with a dipole correction. Its k-mesh is 2×2 shifted for structures and 3×3 for energies, which are extrapolated from a Gaussian smearing of 0.2 eV. Each energy had a search for lower electronic states. rev-vdW-DF2's also tested for a magnet, and the other methods have spin only where it found one. Wavenumbers are with the slab held still, so by the reduced mass the stretch of a bond to one of its atoms is too low, by up to about half where that atom is much the lighter. Reactants and products are each at their lowest found, and apart, from runs that aren't among those timed here. Atoms count as bonded within 1.22 times the sum of their covalent radii plus 0.1 Å, and hollows of different stacking aren't told apart.", "search": "The learned potential PET-MAD began 18 scans and 40 guesses with the bonds half made, and refined the lowest, which it also tried at 24 other places. Another learned potential climbed from 32 copies of the lowest tops. DFT tried 1 of the lowest paths, and a lower one may exist. Moves between sites and conformers are taken to be faster than the step. One calculator jumped between all these structures, which is the likely cause of any warning on its trajectory's energy.", "known_errors": ["Against 15 barriers of small molecules on Ru, Rh, Ir and NiAl, derived from measurements (three are those of functionals that match molecular beams, one of them RPBE), the mean absolute error was 0.41 eV (46% of the mean size) in rev-vdW-DF2, 0.50 (55%) in r²SCAN+rVV10, 0.35 (39%) in optB88-vdW and 0.16 (18%) in RPBE. On average rev-vdW-DF2 put the 7 from the gas 0.56 eV (77%) too low, the 5 splittings on the surface 0.29 eV (31%) too low and the 3 recombinations 0.28 eV (22%) too high. In rev-vdW-DF2, 29 differences between them of over 0.2 eV (0.87 on average) were 58% off, and 86% had the right sign. So rev-vdW-DF2 missed our pass mark (0.2 eV and 25%, with differences under 50% off and 85% right in sign). RPBE met it. Trends between faces are barely tested. No measured case had a halogen, a precursor or a large ligand, or was on Mo or a silicide.", "A random 162 steps were searched again on PET-MAD alone, about three times as hard and from another seed. In rev-vdW-DF2 its top was over 0.1 eV lower (about 14% of a typical barrier) in 24, and that much higher in 11. Only 10 of the lower ones were converged saddles that lead to the products, and those were at most 0.5 eV lower.", "As a test of the program alone, VASP made r²SCAN+rVV10 single points on the same structures for 1099 steps of smaller fragments without spin. Its barriers differed from our DFT code's by a mean 0.004 eV (0.6% of their mean size), and by at most 0.03."], "outcome": "The top is a saddle that was converged on DFT's forces, with a negative curvature along its mode. DFT relaxations from its two sides gave the structures before and after it. Those could stop at 0.05 eV/Å, so either may be a shelf and no true minimum.", "top_above_the_reactants_eV": {"rev-vdW-DF2": 0.91, "r²SCAN+rVV10": 0.89, "optB88-vdW": 1.02, "RPBE": 1.05, "range": "0.16 eV, 17% of their mean size (0.13 eV without RPBE)"}, "reaction_energy_eV": {"rev-vdW-DF2": -0.23, "r²SCAN+rVV10": -0.31, "optB88-vdW": -0.17, "RPBE": -0.19, "range": "0.14 eV, 62% of their mean size (0.14 eV without RPBE)", "signs": "agree"}, "rates": {"about": "By transition-state theory, at kT/h over the highest in free energy of the top and the two sides, with no tunnelling, diffusion or count of equivalent paths. Where two fragments meet, a constant is per site, and is to be multiplied by both coverages. The adsorbate's atoms vibrate harmonically on a rigid slab, with imaginary modes and those under 50 cm⁻¹ raised to that, which understates the entropy of what is loosely bound.", "°C": [200, 300, 400], "forward": {"rev-vdW-DF2_zero_point_change_to_the_top_eV": -0.12, "rev-vdW-DF2_prefactor_over_the_top_at_300_°C_per_s": "2.0e+12", "log10_rate_constant_per_s": {"rev-vdW-DF2": [3.9, 5.4, 6.4], "r²SCAN+rVV10": [4.1, 5.5, 6.5], "optB88-vdW": [2.7, 4.4, 5.6], "RPBE": [2.4, 4.1, 5.4], "range": [1.7, 1.4, 1.1], "range_without_RPBE": [1.4, 1.1, 0.9]}}, "backward": {"rev-vdW-DF2_zero_point_change_to_the_top_eV": -0.13, "rev-vdW-DF2_prefactor_over_the_top_at_300_°C_per_s": "1.4e+12", "log10_rate_constant_per_s": {"rev-vdW-DF2": [1.4, 3.2, 4.6], "r²SCAN+rVV10": [0.7, 2.7, 4.1], "optB88-vdW": [0.8, 2.8, 4.2], "RPBE": [0.3, 2.4, 3.8], "range": [1.1, 0.8, 0.8], "range_without_RPBE": [0.7, 0.5, 0.5]}}}, "in_rev-vdW-DF2": {"apart": {"cyclo[C(CHCH3)CCHCHCH]*": "C to 1 Ru (×4); C to 3 Ru; C to 2 Ru", "O*": "O to 2 Ru", "cyclo[C(CHCH2)CCHCHCH]*": "C to 1 Ru (×5); C to 3 Ru; C to 2 Ru", "OH*": "O to 2 Ru"}, "along_the_path": {"before": {"eV_against_the_top_on_the_structures_mesh": -0.99, "parting_C1–H2_Å": 1.1, "forming_H2–O15_Å": 2.65, "bonded": "C to 1 Ru (×4); C to 3 Ru; C to 2 Ru; O to 2 Ru"}, "top": {"eV_against_the_top_on_the_structures_mesh": 0.0, "parting_C1–H2_Å": 1.41, "forming_H2–O15_Å": 1.32, "bonded": "C to 1 Ru (×4); C to 2 Ru (×2); C to 3 Ru; O to 2 Ru"}, "after": {"eV_against_the_top_on_the_structures_mesh": -0.86, "parting_C1–H2_Å": 2.58, "forming_H2–O15_Å": 0.98, "bonded": "C to 1 Ru (×5); C to 3 Ru; C to 2 Ru; O to 2 Ru"}}, "at_the_top": {"bonds_to_the_slab_Å": {"C1–Ru(s)": [2.28], "C5–Ru(s)": [2.17], "C7–Ru(s)": [2.31, 2.52], "C8–Ru(s)": [2.03, 2.4, 2.42], "C9–Ru(s)": [2.42, 2.45], "C11–Ru(s)": [2.19], "C13–Ru(s)": [2.12], "O15–Ru(s)": [1.98, 1.99]}, "own_bonds_Å": {"C1–C5": 1.46, "C5–C7": 1.47, "C7–C8": 1.47, "C8–C9": 1.47, "C9–C11": 1.45, "C7–C13": 1.47, "C11–C13": 1.46}, "bader_charge_e": -1.51, "bader_charges_e": {"C1": -0.23, "C5": -0.11, "C7": -0.13, "C8": -0.31, "C9": -0.16, "C11": -0.14, "C13": -0.15, "O15": -0.92}, "work_function_eV": {"clean": 4.87, "with_it": 4.49}, "d_band_centre_of_the_bonded_atoms_when_clean_eV": -1.44, "largest_move_of_a_slab_atom_Å": 0.23, "wavenumbers_cm-1": "1444i 118 152 206 223 267 295 306 343 359 407 461 491 528 560 601 615 664 710 734 749 762 827 883 925 947 977 999 1051 1063 1113 1185 1202 1240 1273 1285 1300 1345 1398 2833 2952 3033 3042 3051 3078", "structure_Å": "C1 0.00 0.00 1.71; H2 -1.34 -0.19 1.33; H3 -0.33 0.86 2.30; H4 0.04 -0.94 2.28; C5 1.20 0.26 0.91; H6 1.98 -0.52 0.99; C7 1.74 1.63 0.82; C8 0.93 2.79 0.42; C9 1.61 3.98 0.95; H10 1.08 4.90 1.21; C11 2.80 3.55 1.67; H12 3.22 4.12 2.50; C13 2.89 2.09 1.60; H14 3.31 1.49 2.41; O15 -2.65 -0.33 1.40; Ru(s) -0.37 -0.11 -0.54; Ru(s) 1.67 1.50 -1.49; Ru(s) 4.07 1.78 -0.12; Ru(s) 1.37 4.21 -1.47; Ru(s) -0.78 2.63 -0.67; Ru(s) 3.74 4.44 -0.09; Ru(s) -2.74 1.12 0.05; Ru(s) -2.42 -1.75 0.04"}}, "run_times": ["a search for a fragment's poses with the learned potential PET-MAD (94 atoms): 713 s on 16 vCPUs (AMD EPYC).", "a search for a step's saddles with the learned potential PET-MAD (95 atoms): 1,710 s on 16 vCPUs (Intel Xeon).", "rev-vdW-DF2 search for a saddle and its ends in our DFT code, with the learned potential PET-MAD choosing the steps (95 atoms): 785 s on 16 vCPUs (AMD EPYC).", "rev-vdW-DF2 relaxation of a slab in our DFT code (80 atoms): 45 s on 16 vCPUs (AMD EPYC).", "rev-vdW-DF2 single point on a slab in our DFT code, with a search for lower electronic states, 3 runs (80 to 95 atoms): 29 to 756 s each on 16 vCPUs (AMD EPYC, Intel Xeon).", "r²SCAN+rVV10 single point on a slab in our DFT code, with a search for lower electronic states, 2 runs (80 to 95 atoms): 156 to 711 s each on 16 vCPUs (AMD EPYC, Intel Xeon).", "optB88-vdW single point on a slab in our DFT code, with a search for lower electronic states, 2 runs (80 to 95 atoms): 54 to 102 s each on 16 vCPUs (AMD EPYC, Intel Xeon).", "RPBE single point on a slab in our DFT code, with a search for lower electronic states, 2 runs (80 to 95 atoms): 37 to 47 s each on 16 vCPUs (AMD EPYC).", "searches for saddles and their ends with a learned potential, and not DFT (95 atoms): 23 s on one shared H100.", "rev-vdW-DF2 force constants of an adsorbate by finite differences in our DFT code, 3 runs (95 atoms): 754 to 1,278 s each on 16 vCPUs (AMD EPYC, Intel Xeon)."]}